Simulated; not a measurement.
{"subject": "Segregation of N as an interstitial to the metastable form of the coincidence interface of IrAl(110) with O-terminated α-quartz SiO2(0001)", "series": ["Guests as interstitials at the metastable form of the coincidence interface of IrAl(110) with O-terminated α-quartz SiO2(0001), in which the guest changes", "N as an interstitial at the interfaces of IrAl (CsCl type), in which the other material or the faces that meet changes"], "method": "Plane-wave PAW r²SCAN, at a cutoff of 570 eV, with no spin–orbit coupling, zero-point energy or entropy. The periodic cell has 228 sites and one guest for every 1.27 nm² of the interface, 8.5 Å from its images. Its size is fixed, and its second interface, whose atoms are held, is 12.9 Å away across the IrAl. The learned potential PET-MAD proposed forms at the interface from 66 starts. r²SCAN relaxed 8 of those forms, mostly the likeliest to be lowest. The perfect crystal, in a cell of 128 sites, was searched likewise. The potential also started the guest on the host's sites, with that atom pushed into a hole or onto the face, and in further holes. Forms that DFT found lower from those are included. Throughout, the perfect crystal included, the guest is an added atom. It may prefer another sort of site, which isn't compared here. A guest beside a vacancy wasn't tried, and a large one may lie lower there. Nor was it tried on the sites of the SiO2 or inside that, where it may lie lower. Relaxations ran to 0.015 eV/Å, looser than the program's default, on 3 k-points with a Gaussian smearing of 0.25 eV. Each energy is a single point on 19 k-points, at a smearing of 0.15 eV, with a search for lower electronic states, extrapolated to no smearing. In those the program solves a few k-points and interpolates to the rest, which isn't its default, and the search's trials take a coarser mesh. The other cells' meshes are about as dense. The other methods are such single points on r²SCAN's lowest structures, scaled to their own volume of IrAl: PBEsol (510 eV, lengths × 0.9984) and RPBE (510 eV, lengths × 1.0128). Neighbours are an element's atoms up to 1.25 times as far as its nearest. A segregation energy is a form's energy less that of the guest's lowest form in the perfect crystal, so a negative one means that the interface binds it. The perfect crystal's lowest form was also relaxed in r²SCAN in a cell of 432 sites. That changes its lowest energy by -0.23 eV in r²SCAN, and the segregation energies count from there. PBEsol and RPBE take r²SCAN's change. Whether the guest would dissolve or precipitate isn't tested.", "known_errors": "In our tests on 6 cases at interfaces, twice the area moved the lowest segregation energy by 0.04 eV on average (8% of the mean size, and at most 0.11 eV), and the change in the work of separation by 0.07 eV on average (8% of the mean size, and at most 0.18 eV). Harder searches on other potentials found a form over 0.05 eV lower, in the bulk or at the interface, in none of 20 random cases, and on the faces in 4 of 20. None of those tests had a compound wire or SiO2. An added guest in a conducting compound has many forms. Perfect IrAl is barely stable against vacancies, and in r²SCAN slightly unstable. ", "lab_check": "Too few measurements could be compared to pass or fail our segregation energies at interfaces. Against the only one, a loosely measured enthalpy at Al's interface with Al₂O₃, r²SCAN bound the guest too weakly, by 57% of the measured size.", "clean_interface": {"method": "r²SCAN", "surface_cells_of_wire_and_partner": [10, 6], "angle_between_their_shortest_lattice_vectors_deg": 0.0, "wire_strain_percent": 0, "partner_principal_strains_percent": [1.4, -0.6], "wire_thickness_A": 12.9, "partner_thickness_A": 11.5, "wire_atoms_in_a_full_layer": 20, "wire_atoms_added_at_the_interface": 6, "wires_outer_layers": [{"atoms": 6, "spacing_from_the_partners_first_layer_A": 0.52}, {"atoms": 20, "spacing_from_the_partners_first_layer_A": 2.44}], "pairs_across_the_interface": {"Al-O": {"shortest_A": 1.7, "within_2.24_A": {"pairs_per_nm2": 13.4, "mean_A": 1.83}}, "Al-Si": {"shortest_A": 3.05}, "Ir-O": {"shortest_A": 2.27, "within_2.48_A": {"pairs_per_nm2": 0.8, "mean_A": 2.27}}, "Ir-Si": {"shortest_A": 3.68}}, "work_of_separation_J_m2": 6.34, "parted_face": "The faces keep the interface's own arrangement or number of atoms, so they aren't both perfect.", "work_of_adhesion_against_a_perfect_face_J_m2": 5.12, "work_of_parting_one_layer_within_the_wire_J_m2": 3.81, "bonds_that_the_partners_bare_face_formed_A": {"O-O": [1.61, 1.61, 1.61, 1.61, 1.62, 1.62]}, "partner": "Every layer of it has distorted, by 0.19 to 0.88 Å.", "found_by": "learned potentials' searches over translations and the number of the wire's formula units, with the lowest forms relaxed in r²SCAN. The orientation and termination were chosen, and the interface was kept sharp.", "antisites": "The clean interface already has Ir on sites of the crystal's Al (1.3 to 1.4 Å from the plane). Sites here are named by their atoms in the clean cell. So a guest or vacancy in such an atom's place is really on the other sublattice, and its binding includes that antisite's removal, while the other element in its place restores the crystal's order."}, "doubts": ["Some of these results are doubtful; see the notes after them."], "in_the_perfect_crystal": [{"form": "interstitial", "r²SCAN": {"nearest_site_of_the_clean_cell_A": 1.62, "guest_to_neighbours_A": {"Al": [1.83, 1.83], "Ir": [1.96, 1.96]}, "guest_Voronoi_volume_A3": 8.7, "largest_move_of_the_host_A": 0.35, "guest_Bader_charge_e": -1.81}}], "at_the_interface": [{"form": "interstitial, 0.3 Å from the plane", "such_places_per_nm2": 0.79, "r²SCAN": {"nearest_site_of_the_clean_cell_A": 1.81, "guest_to_neighbours_A": {"Ir": [1.84, 2.03, 2.03]}, "guest_Voronoi_volume_A3": 15.6, "largest_move_of_the_host_A": 0.19, "guest_Bader_charge_e": -0.77, "segregation_energy_eV": -3.51}}, {"form": "interstitial, on the plane", "such_places_per_nm2": 0.79, "r²SCAN": {"nearest_site_of_the_clean_cell_A": 1.88, "guest_to_neighbours_A": {"Al": [1.9, 1.94], "Ir": [2.02, 2.07]}, "guest_Voronoi_volume_A3": 13.1, "largest_move_of_the_host_A": 0.3, "guest_Bader_charge_e": -1.59, "segregation_energy_eV": -3.42}}, {"form": "interstitial, 1.2 Å from the plane", "such_places_per_nm2": 0.79, "r²SCAN": {"nearest_site_of_the_clean_cell_A": 1.61, "guest_to_neighbours_A": {"Al": [1.9, 1.93], "Ir": [2.09, 2.13, 2.45]}, "guest_Voronoi_volume_A3": 11.3, "largest_move_of_the_host_A": 0.95, "guest_Bader_charge_e": -1.67, "segregation_energy_eV": -3.26}}, {"form": "interstitial, 0.3 Å from the plane", "such_places_per_nm2": 0.79, "r²SCAN": {"nearest_site_of_the_clean_cell_A": 1.06, "guest_to_neighbours_A": {"Ir": [1.87, 2.0, 2.22], "Al": [1.89]}, "guest_Voronoi_volume_A3": 14.8, "largest_move_of_the_host_A": 0.85, "guest_Bader_charge_e": -1.16, "segregation_energy_eV": -3.19}}, {"form": "interstitial, 0.4 Å from the plane", "such_places_per_nm2": 0.79, "r²SCAN": {"nearest_site_of_the_clean_cell_A": 1.7, "guest_to_neighbours_A": {"Al": [1.82, 1.86], "Ir": [2.05, 2.11]}, "guest_Voronoi_volume_A3": 13.5, "largest_move_of_the_host_A": 0.42, "guest_Bader_charge_e": -1.63, "segregation_energy_eV": -2.94}}], "lowest_form": {"segregation_energy_eV": {"r²SCAN": -3.51, "PBEsol": -3.35, "RPBE": -3.13}, "agreement": "The methods agree on the sign. In r²SCAN, PBEsol and RPBE the interface binds the guest. They span 0.38 eV, or 11% of the largest."}, "cohesion": {"method": "The cell is parted between its two materials by 13 Å of vacuum, with a dipole correction, and relaxed. The change in the work of separation is the guest's energy on the faces less that in its lowest form at the interface (Rice and Wang's measure), so a positive one strengthens it and a negative one embrittles it. This is ideal brittle parting, with no plasticity, and it matters only as far as the guest gathers there. r²SCAN relaxed 5 of the potential's forms on the faces. The two materials stay joined at the cell's second interface.", "lab_check": "This sort missed its lab check, of the sign of a guest's effect on adhesion. With the guest in the lowest form that counted on either face, r²SCAN (in some cases r²SCAN+rVV10) had the right sign in 12 of 13 cases where it lowers a measured adhesion, and in 6 of 11 where it raises one (3 of 11 before we found values on oxides' faces unsound, and stopped counting them). With the guest kept on the wire's face those were 9 of 13 and 9 of 11. Most of the measurements are loose, and a bare face can be far more reactive than a real one.", "doubts": ["The bare oxygen-rich face is far more reactive than a real one, and the lowest way of pairing its oxygens wasn't searched for.", "Some of these results are doubtful; see the notes after them."], "with_the_guest_on_the_face_of_the_wire": {"form": "added, 0.4 Å beyond the outermost plane of the face of IrAl", "r²SCAN": {"guest_to_neighbours_A": {"Al": [1.77, 1.78, 2.05]}, "largest_move_of_the_host_A": 1.97, "guest_Bader_charge_e": -2.33, "change_in_work_function_eV": -0.18, "segregation_energy_eV": -4.14}, "change_in_work_of_separation_eV_per_guest": {"r²SCAN": -0.63, "PBEsol": -0.35, "RPBE": -0.6}, "at_this_coverage": {"r²SCAN": {"J_m2": -0.08, "percent_of_the_clean_work": -1.3}}, "agreement": "The methods agree on the sign. In r²SCAN, PBEsol and RPBE it lowers the work of this parting, which may not be the easiest. They span 0.28 eV, or 44% of the largest."}, "with_the_guest_on_the_face_of_the_other_material": "No value is given. That parting may be the easier one.", "notes_on_the_results": {"doubts": ["In r²SCAN, on the faces, the cell without the guest is magnetic, which may be an artefact.", "The clean IrAl parts more easily within itself, so this isn't where the joint would break, and its own atoms may also gain by staying on the other face.", "So its faces are metastable, and the value of a guest that disturbs them is unsure by up to about 3.0 eV."]}}, "structure": {"about": "The lowest form at the interface, relaxed in r²SCAN, in Å, from the guest outwards. The interface is normal to z.", "cell": [[0.0, 8.467, 0.0], [-14.968, 0.0, 0.0], [-0.596, -0.987, 24.381]], "atoms": "N 0.00 0.00 0.00; Ir 0.03 -1.59 -0.93; Ir 1.39 0.78 -1.25; Ir -1.41 0.65 -1.31; Al -0.24 2.81 -0.70; O -1.68 1.43 2.19; O -2.87 -0.77 1.22; O 2.79 -1.14 1.15; Al -2.94 1.19 1.01; O 0.02 3.17 1.14; Al 2.85 -1.66 -0.71; Al 3.28 0.54 0.75; O 1.25 -0.43 3.15; Al -3.10 -1.42 -0.55; Al -0.04 0.64 -3.40; Al 0.40 -3.54 0.78; Si -0.62 2.55 2.56; Si 2.06 -1.68 2.55; O 1.08 -2.89 2.21; Ir -1.53 -1.48 -3.33; Ir 1.42 -1.51 -3.38; Ir -1.64 -3.53 -1.25; O 0.54 2.03 3.56; Ir -3.03 2.72 -0.98; Ir 1.48 -3.75 -1.39; Al 3.10 2.76 -1.19; Si -3.11 -1.65 2.61; O 3.68 1.47 2.12; Si 1.09 0.69 4.30; O -1.84 -2.07 3.56; Al 2.91 0.60 -3.39; Al -3.09 0.60 -3.29; Ir 4.35 0.50 -1.38; Ir 1.48 2.71 -3.41; Ir -1.58 2.73 -3.37; Ir -4.66 0.54 -1.18; Al -0.10 -3.64 -3.32; O -1.33 3.86 3.21; O -4.08 2.67 1.87; O 3.23 -2.11 3.57; O -3.77 -3.03 2.13; O -4.02 -0.63 3.48; O 0.05 0.19 5.44; Al -0.07 -1.51 -5.43; Al -3.72 4.18 0.93; O 2.53 0.93 5.00; Si -1.39 -3.44 4.32; Ir -1.56 0.61 -5.48; Ir 1.44 0.60 -5.52; Al -3.06 -3.59 -3.33; Ir 4.40 -1.50 -3.45; Al 2.94 -3.62 -3.43; Ir 4.43 -3.52 -1.39; Ir -4.57 -1.48 -3.36; O -2.53 0.67 5.25; Ir -4.56 -3.50 -1.29; O 0.05 -3.23 5.01; Si 4.74 2.60 2.53; Al -0.06 2.73 -5.44; Si -4.01 0.42 4.71; Al 5.91 -1.46 -1.24; Ir 4.47 2.73 -3.40; Ir -4.55 2.73 -3.39; O 3.95 3.90 3.07; Al -3.05 -1.49 -5.39; Al 2.92 -1.51 -5.48; Si -1.32 0.37 6.27; Al -6.35 0.56 0.77; Al -6.18 -1.68 -0.55; Ir 5.87 2.69 -0.98; O 5.65 3.06 1.25; Si -5.32 2.45 2.93; O -4.63 1.84 4.25; Si 3.70 -3.50 4.25; Ir -1.55 -3.62 -5.47; Ir 1.43 -3.63 -5.50; Al -6.03 2.82 -1.21; Al 2.93 2.72 -5.47; Al -3.04 2.73 -5.44; O -6.60 -1.17 1.28; Al 5.92 0.60 -3.41; O -6.34 1.45 2.21; Al -6.04 0.61 -3.33; Si 3.68 0.33 5.98; Al 5.95 -3.77 0.65; Ir 4.42 0.61 -5.53; O 2.56 -4.04 5.25; O 6.30 -2.72 1.95; Ir -4.54 0.62 -5.48; O 5.75 2.10 3.68; O -2.43 -3.92 5.47; O 6.49 -0.33 3.00; Si 1.16 -3.81 6.03; O 5.08 0.10 5.22; O -1.67 -0.97 7.10; O 3.25 -1.10 6.59; O 0.71 3.24 6.66; Ir 7.42 0.58 -1.36; Si 6.24 0.67 4.25; O -1.20 1.60 7.31; Al -0.06 0.62 -7.62; O -4.99 -0.12 5.87; Al 5.92 -3.60 -3.41; Al -6.04 -3.60 -3.36; O 1.33 -2.74 7.23; Ir -1.56 -1.50 -7.55; O -4.93 -3.25 5.20; Ir 1.44 -1.52 -7.59; O 5.08 -3.25 5.07; Si 7.32 -1.62 2.49; O -6.09 3.82 3.29; Ir 4.43 -3.64 -5.53; Ir -4.54 -3.63 -5.48; O -6.77 -2.16 3.73; Ir -1.55 2.73 -7.56; Ir 1.43 2.73 -7.59; Al 5.92 -1.50 -5.47; Al 2.92 0.61 -7.64; Al -3.06 0.62 -7.61; Si -3.83 -3.75 6.26; Al -6.02 -1.50 -5.44; O 3.86 1.36 7.22; Ir 7.43 -1.49 -3.42; Ir 7.38 -3.58 -1.39; Si 2.35 -1.64 7.82; Si -0.14 2.67 7.90; Al -0.07 -3.62 -7.63; Si -6.30 -3.53 4.43; Al 5.94 2.72 -5.48; Ir 7.38 2.74 -3.36; Al -6.05 2.73 -5.43; O 1.56 -0.40 8.44; O -3.70 -2.64 7.41; Si -2.73 -1.59 8.15; O -4.32 3.35 6.98; Ir 4.42 -1.50 -7.60; Ir -4.53 -1.50 -7.54; Al -3.04 -3.61 -7.59; Al 2.94 -3.62 -7.64; O -7.36 0.88 5.09; Si -6.45 0.39 6.33; Ir 4.43 2.71 -7.60; Ir -4.55 2.73 -7.55; O 0.79 1.98 9.01; Ir 7.43 0.61 -5.50; O 5.64 3.19 6.70; Si 6.11 -3.84 6.16; Si 4.71 2.56 7.86; O -3.71 -0.46 8.78; Al 5.93 0.61 -7.63; Si 0.95 0.49 9.63; Al -6.04 0.62 -7.59; O -0.94 -4.57 8.58; Al -0.08 -1.50 -9.65; Ir -1.57 0.64 -9.67; Ir 1.46 0.60 -9.69; O 3.23 -2.30 8.99; O -6.28 1.60 7.39; O -1.98 -2.34 9.36; Ir 7.43 -3.63 -5.50; O 3.75 3.68 8.48; Si -5.32 2.69 8.07; O -7.16 -0.87 7.01; O -7.40 -4.01 5.51; O 6.16 -2.84 7.44; O -0.43 -0.14 10.12; Al -0.04 2.69 -9.78; Al -3.04 -1.52 -9.72; Al 5.92 -3.62 -7.63; Al 2.93 -1.52 -9.80; Al -6.04 -3.61 -7.61; O -4.43 1.98 9.23; Ir -1.54 -3.63 -9.68; Ir 1.44 -3.64 -9.71; Al -3.07 2.75 -9.64; Al 2.96 2.72 -9.74; O 5.94 -0.60 8.85; Si -1.57 -3.82 9.85; Ir 4.42 0.59 -9.72; Ir 7.42 -1.51 -7.56; Ir -4.55 0.61 -9.67; Si -3.99 0.62 9.92; Si 6.95 -1.62 8.13; O 5.66 2.01 9.06; Si 3.43 -3.75 9.68; Ir 7.43 2.73 -7.57; O 1.90 0.58 10.96; Ir -4.53 -3.60 -9.63; Ir 4.42 -3.62 -9.69; O -2.75 0.56 11.02; O -6.28 3.80 8.76; Al -6.04 -1.49 -9.64; Al 5.94 -1.53 -9.70; Si 5.87 0.64 9.88; O 2.18 -4.25 10.54; Al 5.94 2.73 -9.70; O -0.55 -3.64 11.12; Al -6.03 2.71 -9.68; O -2.80 -4.65 10.44; Al -1.02 -0.18 11.74; O -6.98 -2.18 9.25; Ir 1.28 -1.30 -11.67; Ir -1.49 -1.30 -11.66; O 4.69 0.39 10.96; Ir -1.69 2.89 -11.66; Ir 1.55 2.80 -11.72; O -5.11 0.16 11.05; Ir 7.43 0.62 -9.66; O 4.68 -3.57 10.72; Al -3.14 0.61 -11.91; Si -6.51 -3.56 9.91; Al 2.97 0.53 -12.03; Al -0.04 -3.74 -11.84; O -5.15 -3.41 10.79; Ir -4.61 -1.38 -11.65; Ir 4.54 -1.44 -11.72; Ir 7.42 -3.62 -9.67; Ir -4.51 2.98 -11.63; Ir 4.55 2.98 -11.68; Al 2.88 -3.51 -12.10; Al -3.91 -4.40 11.77; O -7.72 0.73 10.76; Al 5.89 0.66 -11.88; Al -6.70 -0.21 11.93; Al -6.07 -3.58 -11.79; Ir 7.51 -1.27 -11.66; Al 5.57 -4.51 11.94; O -7.63 -4.02 11.05; Ir 7.46 2.85 -11.65"}, "notes_on_the_results": {"doubts": ["The clean interface is only metastable. ", "In r²SCAN, at the interface, the cell without the guest is magnetic, which may be an artefact."]}, "run_times": ["relaxations with the learned potential PET-MAD, which propose the guest's sites, 4 runs (128 to 228 atoms): 103 to 1,344 s each on 16 vCPUs (AMD EPYC).", "r²SCAN relaxation, 6 runs (128 to 129 atoms): 126 to 530 s each on 8 vCPUs (AMD EPYC).", "r²SCAN single point, with a search for lower electronic states, in the DFT code, 10 runs (128 to 229 atoms): 34 to 249 s each on one H200.", "r²SCAN single point, with a search for lower electronic states, in the DFT code, 2 runs (128 to 129 atoms): 288 to 322 s each on 16 vCPUs (AMD EPYC).", "PBEsol stresses of the perfect crystal, for its lattice, in the DFT code (2 atoms): 8 s on 16 vCPUs (AMD EPYC).", "PBEsol single point, with a search for lower electronic states, in the DFT code, 2 runs (128 to 129 atoms): 143 to 149 s each on 16 vCPUs (AMD EPYC).", "RPBE stresses of the perfect crystal, for its lattice, in the DFT code (2 atoms): 8 s on 16 vCPUs (AMD EPYC).", "RPBE single point, with a search for lower electronic states, in the DFT code (129 atoms): 92 s on 16 vCPUs (AMD EPYC).", "RPBE single point, with a search for lower electronic states, in the DFT code, 5 runs (128 to 229 atoms): 27 to 86 s each on one H200.", "r²SCAN relaxation, 8 runs (228 to 229 atoms): 19 to 34 s each on one H200.", "r²SCAN relaxation, 11 runs (228 to 229 atoms): 329 to 654 s each on 16 vCPUs (AMD EPYC).", "PBEsol single point, with a search for lower electronic states, in the DFT code, 4 runs (228 to 229 atoms): 28 to 58 s each on one H200.", "r²SCAN relaxation, 3 runs (228 to 433 atoms): 23 to 57 s each on one H100.", "r²SCAN single point, with a search for lower electronic states, in the DFT code, 4 runs (129 to 433 atoms): 49 to 172 s each on one H100.", "PBEsol single point, with a search for lower electronic states, in the DFT code (229 atoms): 45 s on one H100.", "RPBE single point, with a search for lower electronic states, in the DFT code (229 atoms): 54 s on one H100."]}